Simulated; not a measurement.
{"formula": "NbRuPt2", "space_group": "P4/mmm", "property": "relaxed structure and formation energy", "method": {"name": "r²SCAN", "program": "dft", "known_error": "On alloys and other crystals with few anions or none in our tests, it missed measured formation enthalpies by 0.05 eV per atom and volumes by 1.5% on average. Its competing phases and elements may have used any of our builds. Put on one zero, their energies agreed within 0.13 meV per atom in nine of ten, but about one magnetic run in fifty ended in another state."}, "notes": ["A learned potential took the relaxation's first steps, and DFT finished it. No distortion of lower symmetry was looked for, except any that an order of spins or orbitals brings, so the crystal may be unstable against one.", "The values with spin–orbit coupling rest on a further run, with no atom moved. All the others leave it out.", "The hull is built from a list of measured and predicted phases of these elements, in the same method. Most of those were relaxed by a learned potential and then loosely by DFT, which in a few left the potential's cell as it was.", "In our tests the cohesive energies of 22 transition metals missed by 0.4 eV per atom on average, and a compound carries its elements' errors in proportion.", "The states at the Fermi level are averaged over about 0.1 eV.", "The formation energy is relative to bcc Nb, hcp Ru and fcc Pt.", "Our list of phases has no other structure of this formula, so none was compared."], "values": {"formation_energy_eV_per_atom": -0.582, "energy_above_hull_meV_per_atom": 18, "cohesive_energy_eV_per_atom": 6.6, "band_gap_eV": 0.0, "states_at_fermi_level_per_eV_per_atom": 0.67, "unenhanced_sommerfeld_coefficient_mJ_per_K2_per_mol_of_atoms": 1.57, "density_g_per_cm3": 16.02, "volume_Å3_per_atom": 15.14, "magnetic_order": "none", "formation_energy_with_spin_orbit_eV_per_atom": -0.577, "band_gap_with_spin_orbit_eV": 0.0, "states_at_fermi_level_with_spin_orbit_per_eV_per_atom": 0.67, "dimensions_of_bonding": 3, "is_polar": false, "nearest_neighbours_Å": {"Nb–Ru": 2.73, "Pt–Pt": 2.73}, "neighbours": {"Nb": "4 Ru at 2.73 Å and 8 Pt at 2.80 Å [cuboctahedron]", "Ru": "4 Nb at 2.73 Å and 8 Pt at 2.80 Å [cuboctahedron]", "Pt": "4 Pt at 2.73 Å, 4 Nb at 2.80 Å and 4 Ru at 2.80 Å [cuboctahedron]"}, "shortest_distances_of_other_pairs_Å": {"Nb–Nb": 3.86, "Ru–Ru": 3.86}, "lowest_mixture_of_other_formulas": [{"formula": "Nb2Ru3Pt3", "space_group": "Pmmm", "share_of_atoms": 0.667, "formation_energy_eV_per_atom": -0.538, "structure_is_from": "Alexandria"}, {"formula": "NbPt3", "space_group": "Pmmn", "share_of_atoms": 0.333, "formation_energy_eV_per_atom": -0.724, "structure_is_from": "the Materials Project"}], "energy_above_that_mixture_meV_per_atom": 18}, "structure": {"cell": {"a": 3.864, "c": 4.056}, "sites": [["Nb", "1a", 0, 0, 0], ["Ru", "1c", 0.5, 0.5, 0], ["Pt", "2e", 0, 0.5, 0.5]], "relaxed_in": "r²SCAN", "before_relaxation": {"source": "a calculated one from the Alexandria database", "space_group": "P4/mmm", "cell": {"a": 3.894, "c": 4.089}, "sites": [["Nb", "1a", 0, 0, 0], ["Ru", "1c", 0.5, 0.5, 0], ["Pt", "2e", 0, 0.5, 0.5]]}}, "notes_on_the_results": {"notes": ["No lower state came from starting with parallel or opposed spins."]}, "run_times": {"relaxation_and_ground_state": ["The learned potential PET-MAD, first guess at the structure, which DFT may not use (4 atoms): 9 s on 4 vCPUs (AMD EPYC).", "r²SCAN single point, 11 runs: from 5 s (4 atoms, 500 k-points, light settings) to 16 s (8 atoms, 250 k-points, spin-polarised, light settings) on 4 vCPUs (AMD EPYC), summing to 95 s.", "r²SCAN relaxation (4 atoms, 588 k-points, 5 steps): 10 s on 4 vCPUs (AMD EPYC).", "r²SCAN relaxation (4 atoms, 3,528 k-points, 5 steps): 12 s on 16 vCPUs (AMD EPYC).", "r²SCAN single point with band energies (4 atoms, 686 k-points, bands at 307 k-points): 11 s on 4 vCPUs (AMD EPYC).", "r²SCAN single point with density of states (4 atoms, 2,662 k-points): 12 s on 4 vCPUs (AMD EPYC).", "r²SCAN+SOC single point with density of states (4 atoms, 2,662 k-points): 19 s on 16 vCPUs (AMD EPYC).", "Together these used 17 vCPU-minutes."]}}